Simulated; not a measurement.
{"formula": "Ba2S3", "space_group": "I4_1md", "property": "electronic permittivity and Born charges", "method": {"name": "HSE06 perturbation theory, with the ions held, on the structure from r²SCAN+rVV10", "program": "dft", "known_error": "In our tests of HSE06 on 19 crystals without moments, the electronic permittivity was typically 2% from the measured one, and at worst 35% too low."}, "notes": ["The indices and the reflectance, at normal incidence, hold well below the gap and above the vibrations, and the polarisability is by Clausius and Mossotti's relation. A single permittivity is a mean over directions, and the single index and the reflectance follow from the mean electronic permittivity. The principal indices are listed lowest first, and the birefringence is their spread.", "Tensors have x along a and y in the plane of a and b, and a Born tensor is that of the atom at its site's listed position, with a row for each direction of the field. An element's sites are numbered in the structure's order.", "The structure's stability wasn't tested in HSE06.", "The remaining notes are on the crystal's structure and ground state.", "The gap in r²SCAN+rVV10 is typically 20 to 30% too narrow, by our tests."], "values": {"electronic_permittivity": 4.7, "refractive_index": 2.17, "principal_refractive_indices": [2.13, 2.188, 2.188], "birefringence": 0.058, "reflectance_below_the_gap": 0.136, "electronic_polarisability_Å3_per_formula_unit": 18.8, "electronic_permittivity_tensor": [[4.79, 0, 0], [0, 4.79, 0], [0, 0, 4.54]], "born_charges_e": [{"site": "Ba1", "mean": 2.77, "tensor": [[3.2, 0, 0], [0, 2.4, 0], [0, 0, 2.72]]}, {"site": "Ba2", "mean": 2.56, "tensor": [[2.47, 0, 0], [0, 2.53, 0], [0, 0, 2.68]]}, {"site": "S1", "mean": -2.58, "tensor": [[-2.64, 0, 0], [0, -2.58, 0], [0, 0, -2.52]]}, {"site": "S2", "mean": -1.38, "tensor": [[-1.55, 0, 0], [0, -1.14, 0.32], [0, 0.13, -1.44]]}]}, "structure": {"cell": {"a": 5.949, "c": 16.089}, "sites": [["Ba", "4a", 0, 0, 0], ["Ba", "4a", 0, 0, 0.4003], ["S", "4a", 0, 0, 0.1978], ["S", "8b", 0, 0.3227, 0.8376]], "relaxed_in": "r²SCAN+rVV10", "starting_structure": "a calculated one from the Materials Project"}, "ground_state": {"method": "r²SCAN+rVV10", "program": "dft", "energy_above_hull_meV_per_atom": 39, "magnetic_order": "none"}, "run_times": {"this_property": ["HSE06 single point (10 atoms, 3×3×3 k-mesh): 16 s on 16 vCPUs (AMD EPYC).", "HSE06 DFPT permittivity and Born charges with their ground state (10 atoms, 3×3×3 k-mesh, 4×4×4 k-mesh for the field's response in a reduced basis, 384-point k-mesh for the sum of the electric susceptibility, 2×2×2 k-mesh for the exact exchange in that response): 9.2 min on 32 vCPUs (Intel Xeon).", "Together these used 5.0 vCPU-hours."]}}